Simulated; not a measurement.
{"formula": "MgZnO2", "space_group": "P3m1", "property": "second-order optical susceptibility", "method": {"name": "r²SCAN perturbation theory to third order, for the electrons at low frequency with the ions held", "program": "The DFT code, with our own scripts for the figures over directions", "known_error": "In our tests on 17 crystals with gaps over 1.5 eV in r²SCAN, a main entry was typically 15% from the one measured with infrared light and at worst 3 times it, in NaNO₂, and small entries were far rougher."}, "notes": ["The response has local fields but no excitons, and keeps r²SCAN's own gap, which is about 2.5 eV on its k-mesh, though a mesh can miss the band edges.", "d is half of χ⁽²⁾, in Voigt's notation with x along a and z along c. Symmetry, and Kleinman's at low frequency, gives the entries that aren't listed, and all change sign in the inverted crystal.", "A powder's d is Kurtz and Perry's root mean square over orientations, which ignores phase matching. The largest d is a size, without its sign.", "r²SCAN can make the gap of an oxide of Zn far too narrow and the electrons' response too large, as in our tests it made ZnO's d₃₃ three times what Zu et al. (arXiv:2304.14532) measured.", "The remaining notes are on the crystal's structure and ground state.", "The gap of an oxide of Zn, Cd, In or tetravalent Sn in r²SCAN is often half the real one."], "caution": "The crystal's structure or ground state is in some doubt; see the notes after the results.", "structure": {"cell": {"a": 3.092, "c": 5.162}, "sites": [["Mg", "1a", 0, 0, 0], ["Zn", "1b", "1/3", "2/3", 0.4734], ["O", "1b", "1/3", "2/3", 0.834], ["O", "1c", "2/3", "1/3", 0.2823]], "relaxed_in": "r²SCAN", "starting_structure": "a calculated one from the Alexandria database"}, "values": {"powder_d_pm_per_V": 2.06, "largest_d_with_pump_and_harmonic_polarised_alike_pm_per_V": 2.86, "light_polarised_for_that_d": "at θ = 70° from z and φ = 30° from x", "d_pm_per_V": {"d33": -2.65, "d22": -1.96, "d31": 1.48}, "refractive_indices_for_light_polarised": {"across c": 1.905, "along c": 1.941}, "miller_ratio_pm_per_V": 0.107}, "ground_state": {"method": "r²SCAN", "program": "dft", "energy_above_hull_meV_per_atom": 89, "magnetic_order": "none"}, "notes_on_the_results": {"notes": ["Miller's ratio is the powder's d over the cube of the mean linear susceptibility. The run bounds its own numerical error at 0.01 pm/V in an entry of d.", "The remaining notes are on the crystal's structure and ground state.", "Another structure of this formula, one from the Materials Project in space group R-3m, lies 39 meV per atom below the crystal."]}, "run_times": {"this_property": ["r²SCAN DFPT Raman tensors and χ⁽²⁾ with their ground state (4 atoms, 320 k-points, 600-point k-mesh for the density and further k-points of its own for the field's response): 22 s on 16 vCPUs (AMD EPYC)."]}}